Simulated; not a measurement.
{"formula": "Al2(HPO3)3", "space_group": "P6_3/m", "property": "lattice thermal conductivity", "of": {"temperature_K": 600}, "method": {"name": "the phonons' Boltzmann equation with three-phonon, four-phonon and isotope scattering, and wave-like tunnelling between branches, on forces from r²SCAN", "program": "The DFT code, phono3py 4.13 and FourPhonon 1.3, with our own scripts for the force constants", "known_error": "In our test of r²SCAN near 300 K on 7 crystals with such strongly damped phonons, it was typically a factor of 1.4 from the measured value, and mostly too low. None of those was a metal or a magnet, or held hydrogen."}, "notes": ["The conductivity is a mean over directions, for the perfect lattice as it is at 0 K, whether or not that survives to this temperature.", "The force constants were fitted to the forces in 44 randomly displaced supercells, with Born charges found by perturbation theory with r²SCAN.", "The strongest bonds set the cubic forces' share, which says little of a loosely held atom.", "The carriers' medians are weighted by the heat that each mode carries, and that of the free path needn't be the product of the other two. These medians follow whichever modes still carry the heat, so more scattering can raise them.", "The carriers' speed along a direction is only its part that way, and the figures that name no direction are of the mean.", "Branches are counted from the lowest at each wavevector.", "The phonons' mesh has 175 wavevectors, and a listed mode's share of the heat is that of all its equivalent wavevectors together. The modes nearest Γ also stand for the longer waves that the mesh misses, so their shares, and those of the lowest frequencies, depend on the mesh. The four-phonon rates are sampled at random, so the lifetime and share of a mode that is scattered mostly that way can be far off.", "Tunnelling between branches is in the conductivity, and is left out of the shares of the heat and of the medians.", "Hydrogen's zero-point motion is large, and its effect on the force constants is left out. In our test, r²SCAN gave LiH 1.5 times its measured conductivity, and NaH 3 times a pressed pellet's.", "An element's sites are numbered in the order in which the structure lists them.", "Wavevectors q are in the reciprocal axes of the conventional cell.", "The remaining notes are on the crystal's structure and ground state.", "The gap in r²SCAN is typically 20 to 30% too narrow, by our tests."], "caution": "Some of these results are doubtful; see the notes after them.", "values": {"conductivity_W_per_m_K": 2.8, "conductivity_by_axis_W_per_m_K": {"a": 1.5, "b": 1.5, "c": 5.5}, "isotopically_pure_conductivity_W_per_m_K": 2.8, "conductivity_in_100_nm_grains_W_per_m_K": 2.4, "conductivity_by_axis_within_one_100_nm_grain_W_per_m_K": {"a": 1.3, "b": 1.3, "c": 4.6}, "frequency_below_which_heat_is_carried_in_100_nm_grains_cm-1": {"50%": 72, "90%": 248}, "percent_of_heat_by_the_lowest_three_branches_in_100_nm_grains": 70, "lattice_thermal_diffusivity_mm2_per_s": 0.98, "isochoric_heat_capacity_MJ_per_m3_K": 2.88, "heat_carriers": {"median_free_path_nm": 15, "median_speed_km_per_s": 3.5, "median_lifetime_ps": 3.8, "percent_of_heat_capacity_that_carries_half_the_heat": 0.62}, "heat_carriers_along_the_best_direction": {"median_speed_km_per_s": 3.5, "median_lifetime_ps": 3.7, "percent_of_heat_capacity_that_carries_half_the_heat": 0.6}, "heat_carriers_along_the_worst_direction": {"median_speed_km_per_s": 2.1, "median_lifetime_ps": 6.8, "percent_of_heat_capacity_that_carries_half_the_heat": 0.22}, "frequency_below_which_heat_is_carried_cm-1": {"50%": 68, "90%": 208}, "percent_of_heat_by_frequency_cm-1": {"0 to 50": 29, "50 to 100": 45, "100 to 150": 8, "150 to 200": 6, "200 to 250": 4, "250 to 300": 2, "300 to 350": 1, "350 to 400": 0, "400 to 450": 1, "over 450": 5}, "percent_of_heat_by_branch": {"1": 24, "2": 22, "3": 30, "4": 1, "5": 2, "6": 1, "7 to 102": 20}, "modes_that_carry_the_most_heat": [{"branch": 3, "at": "q = (1/5, 0, 1/7)", "equivalent_wavevectors": 12, "frequency_cm-1": 72, "speed_km_per_s": 7.4, "lifetime_ps": 3.9, "percent_of_heat": 11.4}, {"branch": 3, "at": "q = (0, 0, 1/7)", "equivalent_wavevectors": 2, "frequency_cm-1": 60, "speed_km_per_s": 8.8, "lifetime_ps": 13, "percent_of_heat": 7.6}, {"branch": 2, "at": "q = (1/5, 0, 1/7)", "equivalent_wavevectors": 12, "frequency_cm-1": 43, "speed_km_per_s": 3.4, "lifetime_ps": 8.4, "percent_of_heat": 5.3}, {"branch": 1, "at": "q = (1/5, 0, 1/7)", "equivalent_wavevectors": 12, "frequency_cm-1": 33, "speed_km_per_s": 3.2, "lifetime_ps": 8.8, "percent_of_heat": 5.1}, {"branch": 3, "at": "q = (1/5, 0, 0)", "equivalent_wavevectors": 6, "frequency_cm-1": 41, "speed_km_per_s": 3.8, "lifetime_ps": 10.0, "percent_of_heat": 4.9}, {"branch": 2, "at": "q = (1/5, 0, 0)", "equivalent_wavevectors": 6, "frequency_cm-1": 36, "speed_km_per_s": 3.5, "lifetime_ps": 7.6, "percent_of_heat": 3.2}, {"branch": 1, "at": "q = (1/5, 0, 0)", "equivalent_wavevectors": 6, "frequency_cm-1": 22, "speed_km_per_s": 2.1, "lifetime_ps": 20, "percent_of_heat": 3.2}, {"branch": 2, "at": "q = (1/5, 0, 2/7)", "equivalent_wavevectors": 12, "frequency_cm-1": 61, "speed_km_per_s": 3.6, "lifetime_ps": 4.5, "percent_of_heat": 2.4}], "heat_capacity_weighted_anharmonic_linewidth_percent_of_frequency": 4.4, "that_linewidth_without_four_phonon_scattering_percent": 2.7, "cubic_forces_at_classical_thermal_displacements_percent_of_harmonic": 19, "four_phonon_percent_of_heat_carrying_phonons_scattering": 31, "tunnelling_percent_of_conductivity": 23}, "structure": {"cell": {"a": 7.878, "c": 7.105}, "sites": [["Al", "4f", "1/3", "2/3", 0.0555], ["H", "6h", 0.0152, 0.1764, 0.25], ["P", "6h", 0.3612, 0.0495, 0.25], ["O", "6h", 0.1367, 0.5175, 0.25], ["O", "12i", 0.1654, 0.7217, 0.571]], "relaxed_in": "r²SCAN", "starting_structure": "a measured one from the Crystallography Open Database"}, "ground_state": {"method": "r²SCAN", "program": "dft", "energy_above_hull_meV_per_atom": 0, "magnetic_order": "none"}, "notes_on_the_results": {"notes": ["The conductivity would be 48% higher without four-phonon scattering, and unchanged in the relaxation-time approximation.", "Our own correction for the longest sound waves, which phono3py's mesh samples poorly, gives 12% of the conductivity.", "The grains' walls are taken to scatter every phonon. The conductivity in grains includes 0.64 W/(m K) of tunnelling, which was calculated again with the walls' scattering added to the modes' widths. The values by axis within one grain include tunnelling.", "Tunnelling isn't calculated again for the mean values without four-phonon scattering and with one isotope of each element, but is held at 0.64 W/(m K).", "By the fitted force constants, the lowest optical mode at Γ is 106 cm⁻¹, with 77% of its kinetic energy on O (68% on O2) and 13% on Al; and the lowest mode of the waves that double the cell, at M, is 42 cm⁻¹, moving the atoms mostly perpendicular to c, with 51% of its kinetic energy on O (34% on O2 and 17% on O1), 28% on P and 20% on Al. A mode can be low because its atoms are heavy, so these shares needn't show which atom is held most loosely.", "At 600 K its phonons are strongly damped. Heat then also shifts their frequencies, which is left out, and can change the value by a third or more.", "A separate calculation of its harmonic spectrum, by frozen waves, found no imaginary mode at its own wavevectors."]}, "run_times": {"this_property": ["Drawing of randomly displaced supercells: 3 s on 4 vCPUs (AMD EPYC).", "r²SCAN single point, 46 runs: from 8 s (102 atoms, 4 k-points) to 40 s (170 atoms, 2×2×2 k-mesh) on 16 vCPUs (AMD EPYC), summing to 12 min.", "r²SCAN single point, 2 runs (102 atoms, 2 k-points): 17 s each on 4 vCPUs (AMD EPYC).", "r²SCAN DFPT permittivity and Born charges with their ground state (34 atoms, 36 k-points, further k-points of its own for the field's response): 14 s on 16 vCPUs (AMD EPYC).", "phono3py and FourPhonon, phonon Boltzmann transport with three-phonon scattering and randomly sampled four-phonon processes, after a fit of force constants to given forces (34 atoms, 175 three-phonon q-points): 4.8 min on 16 vCPUs (Intel Xeon).", "Together these used 4.7 vCPU-hours."]}}